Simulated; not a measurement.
{"formula": "La3Ga2Al4", "space_group": "C2/m", "property": "relaxed structure and formation energy", "method": {"name": "r²SCAN", "program": "dft", "known_error": "On alloys and other crystals with few anions or none in our tests, it missed measured formation enthalpies by 0.05 eV per atom and volumes by 1.5% on average. Its competing phases and elements may have used any of our builds. Put on one zero, their energies agreed within 0.13 meV per atom in nine of ten, but about one magnetic run in fifty ended in another state."}, "notes": ["A learned potential took the relaxation's first steps, and DFT finished it. No distortion of lower symmetry was looked for, except any that an order of spins or orbitals brings, so the crystal may be unstable against one.", "The hull is built from a list of measured and predicted phases of these elements, in the same method. Most of those were relaxed by a learned potential and then loosely by DFT, which in a few left the potential's cell as it was.", "The states at the Fermi level are averaged over about 0.1 eV.", "A label such as La1 counts that element's sites, in the structure's order.", "The formation energy is relative to double hcp La, α-Ga and fcc Al.", "Our list of phases has no other structure of this formula, so none was compared."], "values": {"formation_energy_eV_per_atom": -0.629, "energy_above_hull_meV_per_atom": 12, "cohesive_energy_eV_per_atom": 4.17, "band_gap_eV": 0.0, "states_at_fermi_level_per_eV_per_atom": 0.5, "unenhanced_sommerfeld_coefficient_mJ_per_K2_per_mol_of_atoms": 1.18, "density_g_per_cm3": 4.89, "volume_Å3_per_atom": 25.05, "magnetic_order": "none", "dimensions_of_bonding": 3, "is_polar": false, "nearest_neighbours_Å": {"Ga–Al": 2.52, "La–Al": 3.36}, "neighbours": {"La1": "8 Al (2 at 3.36, 2 at 3.38 and 4 at 3.40 Å) and 4 Ga at 3.40 Å", "La2": "8 Al at 3.36 to 3.45 Å and 4 Ga (1 at 3.37, 2 at 3.38 and 1 at 3.40 Å)", "Ga": "3 Al at 2.52 Å and 6 La (1 at 3.37, 2 at 3.38 and 3 at 3.40 Å)", "Al1": "2 Ga at 2.52 Å, 1 Al at 2.57 Å and 6 La at 3.36 to 3.41 Å", "Al2": "1 Ga at 2.52 Å, 2 Al at 2.56 Å and 6 La at 3.36 to 3.45 Å"}, "lowest_mixture_of_other_formulas": [{"formula": "LaGaAl", "space_group": "P-6m2", "share_of_atoms": 0.667, "formation_energy_eV_per_atom": -0.691, "structure_is_by_analogy": true}, {"formula": "LaAl2", "space_group": "Fd-3m", "share_of_atoms": 0.333, "formation_energy_eV_per_atom": -0.541, "structure_is_from": "the Materials Project"}], "energy_above_that_mixture_meV_per_atom": 12}, "structure": {"cell": {"a": 11.783, "b": 4.39, "c": 8.843, "beta": 99.65}, "sites": [["La", "2a", 0, 0, 0], ["La", "4i", 0.3325, 0, 0.3349], ["Ga", "4i", 0.3887, 0, 0.7213], ["Al", "4i", 0.0538, 0, 0.385], ["Al", "4i", 0.2761, 0, 0.9398]], "relaxed_in": "r²SCAN", "before_relaxation": {"source": "a calculated one from the Alexandria database", "space_group": "C2/m", "cell": {"a": 11.7, "b": 4.414, "c": 8.842, "beta": 100.57}, "sites": [["La", "2a", 0, 0, 0], ["La", "4i", 0.3323, 0, 0.3349], ["Ga", "4i", 0.3887, 0, 0.7213], ["Al", "4i", 0.0533, 0, 0.3851], ["Al", "4i", 0.276, 0, 0.9404]]}}, "notes_on_the_results": {"notes": ["The relaxed crystal is itself among the listed phases, one from Alexandria.", "No lower state came from starting with parallel or opposed spins."]}, "run_times": {"relaxation_and_ground_state": ["The learned potential PET-MAD, first guess at the structure, which DFT may not use (9 atoms): 13 s on 4 vCPUs (AMD EPYC).", "r²SCAN single point, 4 runs (9 atoms): from 9 s (162 k-points, light settings) to 20 s (50 k-points, spin-polarised) on 4 vCPUs (AMD EPYC), summing to 56 s.", "r²SCAN single point, 9 runs: from 9 s (9 atoms, 162 k-points, spin-polarised, light settings) to 17 s (18 atoms, 90 k-points, spin-polarised, light settings) on 16 vCPUs (AMD EPYC), summing to 1.8 min.", "r²SCAN relaxation (9 atoms, 200 k-points, 6 steps): 13 s on 16 vCPUs (AMD EPYC).", "r²SCAN single point with band energies (9 atoms, 200 k-points, bands at 264 k-points): 11 s on 16 vCPUs (AMD EPYC).", "Together these used 40 vCPU-minutes."]}}